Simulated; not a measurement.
{"formula": "VO", "space_group": "Pmmn", "property": "relaxed structure and ground state", "method": {"name": "BLYP", "program": "dft", "in_general": "The crystal is relaxed with density functional theory in a plane-wave PAW code, using BLYP, a GGA functional, with spin. DFT starts from a learned potential's guess (PET-MAD or PET-OMat) where that lies near the starting structure, and from the starting structure too where the guess goes far. A few collinear magnetic orders are tried wherever a moment survives, and the relaxation keeps the starting symmetry unless such an order lowers it. All this is at 0 K, for perfectly ordered crystals, without zero-point energy, spin–orbit coupling, a Hubbard U or long-range dispersion forces.", "caveats": ["Real VO has many of both its V and its O sites empty. This is the ideal structure, with none empty."]}, "values": {"volume_Å3_per_atom": 10.0, "density_g_per_cm3": 5.56, "formation_energy_eV_per_atom": -1.794, "band_gap_eV": 0.67, "least_direct_gap_eV": 0.91, "magnetic_order": "antiferromagnetic", "net_spin_moment_μB_per_formula_unit": 0.0, "largest_atomic_spin_moment_μB": 1.83}, "structure": {"origin_choice": 2, "cell": {"a": 3.213, "b": 4.257, "c": 2.925}, "sites": [["V", "2a", 0.25, 0.25, 0.1916], ["O", "2b", 0.25, 0.75, 0.2968]], "relaxed_in": "BLYP", "starting_structure": "a calculated one from the Materials Project", "before_relaxation": {"space_group": "Fm-3m", "cell": {"a": 4.419}, "sites": [["V", "4a", 0, 0, 0], ["O", "4b", 0.5, 0.5, 0.5]]}}, "notes_on_the_results": {"notes": ["Relaxed VO: space group Pmmn, 4 atoms in the primitive cell, 10.00 Å³ per atom, 5.56 g/cm³", "The crystal began in space group Fm-3m with 2 atoms in the primitive cell, and lost some of that symmetry.", "Neighbours: V has 6 O (4 at 2.15 and 2 at 2.20 Å) and 6 V (4 at 2.89 and 2 at 2.93 Å) [VO₆ octahedron, angles 84 to 97°]. O has 6 V (4 at 2.15 and 2 at 2.20 Å).", "Formation energy: −1.794 eV per atom, from bcc V (space group Im-3m) and O₂ molecules.", "Magnetism: antiferromagnetic, with no net moment. Spins are opposed in all of the V–V pairs at 2.89 Å and in all at 2.93 Å. The spins form (001) layers 1.1 to 1.8 Å apart, two up and two down. In the usual cubic axes of the undistorted crystal, they are (110) layers. The pairs that O bridges at over 140° are V–O–V at 4.26 Å (164°), all parallel; and V–O–V at 4.35 Å (179°), all opposed. The moments within atomic spheres, whose radii are about 0.4 of each atom's shortest bond and so grow with it, are V ±1.83 μB.", "This is the lowest state found from 17 collinear starts. On the structure relaxed from parallel spins, rougher runs with fewer k-points give the states these energies in meV per V, by the share of V–V pairs that are opposed: 2/3 at 3.07 Å and 1/3 at 4.34 Å, −364; 2/3 at 3.07 Å and none at 4.34 Å, −325; 7/12 at 3.07 Å and half at 4.34 Å, −295; this order (half at 3.07 Å and 2/3 at 4.34 Å), −285; half at 3.07 Å and all at 4.34 Å, −251; parallel, 0. With each relaxed and with the full k-points, this state lies 455 meV per V below parallel spins. The order that is lowest in the list ends 91 meV per V above this one. The list leaves out further states, from −189 up. In the list, the states at −325 and 0 are metals.", "Band gap (BLYP): 0.67 eV, indirect. The least direct gap is 0.91 eV. That is in the zone of the magnetic cell, which is twice as large as the crystal's primitive cell and folds its bands."]}, "run_times": {"this_calculation": ["The learned potential PET-OMat, first guess at the structure, which DFT may not use (2 atoms): 6 s on 4 vCPUs (AMD EPYC).", "BLYP single point, 24 runs: from 1 s (2 atoms, 432 k-points, spin-polarised) to 45 s (8 atoms, 256 k-points, spin-polarised, light settings) on 4 vCPUs (Intel Xeon), summing to 2.0 min.", "BLYP relaxation, 8 runs (spin-polarised): from 2 s (4 atoms, 500 k-points, 2 steps) to 2.6 min (8 atoms, 210 k-points, 10 steps) on 4 vCPUs (Intel Xeon), summing to 4.6 min.", "BLYP relaxation, 2 runs (8 atoms, spin-polarised): 3 s (216 k-points, 2 steps) and 31 s (240 k-points, 11 steps) on 16 vCPUs (Intel Xeon).", "BLYP single point with band energies (8 atoms, 480 k-points, bands at 270 k-points, spin-polarised): 8 s on 16 vCPUs (Intel Xeon).", "BLYP single point with band energies, 2 runs (8 atoms, 480 k-points, spin-polarised): 14 s (bands at 20 k-points) and 15 s (bands at 41 k-points) on 4 vCPUs (Intel Xeon).", "Together these used 40 vCPU-minutes."]}}